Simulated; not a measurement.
{"formula": "La4SnSe2S", "space_group": "Imma", "property": "Mössbauer parameters", "of": {"nucleus": "119Sn"}, "method": {"name": "r²SCAN+rVV10", "program": "dft", "known_error": "In our tests its isomer shifts missed 27 measured ones by 0.12 mm/s on average, and its splittings were typically a quarter off, and too large for tin(II)."}, "notes": ["The parameters are for atoms at rest. Velocities are for the γ ray of 23.87 keV. The splitting has the sign of eQVzz, for the excited level's tabulated quadrupole moment Q of −132 mb (Stone, IAEA, INDC(NDS)-0833, 2021).", "The isomer shift is against CaSnO₃ or SnO₂, from the density at the nucleus by a straight line that is fitted to the measured shifts of 27 sites. How well it ranks similar crystals hasn't been tested.", "Spin–orbit coupling is left out, which can move the gradients at and beside Sn. In our tests it moved some heavy elements' by next to nothing, and Bi's in Bi₂Se₃ by over half."], "values": {"sites": {"Sn": {"isomer_shift_mm_per_s": 2.01, "quadrupole_splitting_mm_per_s": 0.06, "Vzz_1e21_V_per_m2": -0.77, "asymmetry": 0.05, "Vzz_axis": "at 22° to its shortest bond (to La)"}}}, "structure": {"cell": {"a": 8.683, "b": 8.765, "c": 12.347}, "sites": [["La", "8h", 0, 0.0084, 0.7476], ["La", "8i", 0.2435, 0.25, 0.5039], ["Sn", "4a", 0, 0, 0], ["Se", "4b", 0, 0, 0.5], ["Se", "4c", 0.25, 0.25, 0.25], ["S", "4d", 0.25, 0.25, 0.75]], "relaxed_in": "r²SCAN+rVV10", "starting_structure": "a calculated one from the Alexandria database"}, "ground_state": {"method": "r²SCAN+rVV10", "program": "dft", "energy_above_hull_meV_per_atom": 32, "magnetic_order": "none"}, "notes_on_the_results": {"notes": ["At Sn, a coarser mesh of k-points changes the quadrupole splitting by 0.01 mm/s.", "By Löwdin's projections, Sn's valence shell holds 1.35 s and 3.20 p electrons, of which the p orbital along the axis of Vzz holds 1.07 electrons, and the two across it 1.06 each on average. These counts move charge from anions to cations, so they compare only between sites with like neighbours, and to about 0.03 electron. In our tests an imbalance of under 0.2 electron followed the gradient poorly. In a few test crystals an s electron was worth about +3.6 mm/s of shift, and a p electron −0.4."]}, "run_times": {"this_property": ["r²SCAN+rVV10 single point with electric field gradients, 2 runs (16 atoms): 18 s (192 k-points) and 34 s (432 k-points) on 16 vCPUs (Intel Xeon).", "r²SCAN+rVV10 single point (16 atoms, 192 k-points): 25 s on 16 vCPUs (Intel Xeon).", "Together these used 21 vCPU-minutes."]}}